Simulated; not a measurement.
{"material": "amorphous SiO₂/largely crystalline HfO₂ with an oxide layer of 75% Pa and 25% Nb", "family": "dipole layers between amorphous silica and largely crystalline hafnia", "design": {"dopant": "Nb", "codopant": "Pa", "share": 75}, "added_cations_1e14_per_cm2": {"Nb": 1.81, "Pa": 5.44}, "method": "Learned potentials made this structure. NEP89 quenched the two films, and PET-MAD relaxed them, and then, with every mass set to 25 u, melted the middle of the stack at 5000 K, held it at 3200 K for 4.5 ps, cooled it to 1400 K in 9 ps and then to 100 K, and relaxed it. r²SCAN at 500 eV (PAW, Γ point, dipole correction) then relaxed it for up to 12 steps, towards 0.12 eV/Å. Atoms tagged 0 stayed where the potentials put them, and those tagged 2 moved as one body. The undoped stacks' and crystalline oxides' values were calculated beforehand in the DFT code, with the same PAW files. A threshold shift is the vacuum step of a blank, which is the same stack with a layer of HfO₂, less this stack's.", "check_against_measurements": "This method missed its check: for six elements, differences between mean shifts were 0.32 V off, where 0.25 was allowed and predicting no change gives 0.44. That supports a large change's direction, and not its size. The other quantities are unchecked. No measured shift was compared for Nb. No measured shift was compared for Pa.", "limits": "There is no silicon channel, gate metal or fixed charge, and the layer was put at the interface by hand. The potentials have no explicit long-range electrostatics. PET-MAD's energies favour large dipoles more than r²SCAN's do, so it probably exaggerates differences between layers. The slab's free faces can set its gap. The melt's height is fixed by an assumed volume for each oxide, which the added thickness mostly repeats.", "note": "This is one small glass. Its step scatters from glass to glass by 0.6 to 1.2 V, depending on the layer, so only the mean of many is a prediction. A state's shares are as the DFT code divides it among the atoms, and another division would give other shares.", "zero_of_the_shifts": "The blank only adds HfO₂ to HfO₂, which should shift nothing, yet its vacuum step lies 0.26 ± 0.05 V from that of the stack with no layer, for an unknown cause. So the zero of these shifts is unsure by about that much, and those from the blank were mostly more negative than the measured ones. This layer's mean shift is negative from the blank and positive from the stack with no layer, so the calculation doesn't show which way it moves a threshold.", "threshold_shift_of_all_cells_V": {"mean": -0.155, "standard_error": 0.06, "cells": 128, "mean_from_the_stack_with_no_layer": 0.11}, "r2SCAN": {"vacuum_step_hafnia_less_silica_eV": -0.598, "slab_gap_eV": 2.509, "highest_filled_state_shares": {"O": 0.94, "Si": 0.0, "Hf": 0.06, "Pa": 0.0, "Nb": 0.0}, "lowest_empty_state_shares": {"O": 0.1, "Si": 0.0, "Hf": 0.0, "Pa": 0.88, "Nb": 0.01}, "threshold_shift_V": -0.169, "largest_force_left_eV_per_angstrom": 0.095, "dopants": {"Nb": {"effective_coordination_number": 4.96, "oxygen_bond_angstrom": 1.941, "share_of_its_oxygens_on_Si": 0.1, "share_of_its_oxygens_on_Hf": 0.4}, "Pa": {"effective_coordination_number": 5.44, "oxygen_bond_angstrom": 2.185, "share_of_its_oxygens_on_Si": 0.31, "share_of_its_oxygens_on_Hf": 0.42}}, "Si_O_Si_bridges": 43, "oxygens_on_one_Si": 10, "O_O_bonds": 0}, "structure_from_the_learned_potentials": {"cell_angstrom": [10.5, 10.5, 30.0], "elements": "O Si Si O O Si Si O O Si O O O O O O Si Si O O O O O Si O O O O O Si O O Si Si Si O O O O O Si O Si O O Si O Si O O O O O O Si Si Si O Si O Si O O O O O Si Si Si O O O O O Hf O O O O O Hf O Hf O Hf O O O O Hf O O O O O Hf O Hf Hf O Hf O O Hf Hf O O O O Hf O O Hf O O Hf Hf O Hf Hf O Hf Hf O O O Hf O O O O Hf O Hf O O Hf Hf O O O O O O O O Pa O Pa O O O O O O Pa O Pa Nb O O O O Nb Pa O O Pa O O O O", "tags": "1000100101101101111100110000111110100111001011001001100111001011001001112222122121212212112222211222212112121122122112121111112121122112221111111111111111111111111111111111", "positions_angstrom": [[1.632, 5.878, 10.375], [0.858, 0.258, 6.611], [0.683, 7.931, 6.264], [0.767, 7.976, 7.894], [5.491, 0.404, 11.532], [5.648, 7.048, 6.518], [1.409, 3.101, 6.676], [3.976, 7.556, 14.958], [6.904, 7.275, 5.466], [0.926, 4.743, 11.325], [6.863, 0.676, 15.017], [8.52, 2.298, 8.139], [3.566, 1.78, 10.015], [7.934, 9.628, 11.558], [2.857, 6.079, 7.983], [0.106, 9.002, 12.171], [6.107, 6.817, 17.364], [5.089, 1.711, 10.573], [9.084, 5.515, 14.617], [1.902, 9.223, 10.236], [10.346, 3.455, 6.418], [1.143, 9.414, 5.729], [5.543, 2.98, 11.51], [9.326, 8.809, 11.187], [4.306, 6.373, 5.862], [8.108, 4.556, 6.917], [7.948, 8.412, 7.55], [8.141, 2.042, 5.666], [8.876, 7.267, 11.375], [7.466, 2.498, 9.345], [9.857, 4.807, 10.979], [2.876, 8.431, 12.341], [4.096, 7.522, 11.759], [8.178, 8.204, 5.93], [6.355, 9.528, 11.142], [1.36, 10.481, 8.134], [1.685, 6.778, 5.736], [1.494, 3.28, 10.853], [6.331, 9.337, 9.542], [1.814, 0.346, 12.555], [8.206, 0.493, 6.219], [6.148, 6.028, 7.666], [7.088, 3.482, 11.871], [6.993, 0.261, 7.314], [5.859, 5.636, 14.385], [1.669, 9.396, 11.857], [1.627, 2.932, 8.263], [8.802, 3.104, 6.742], [9.894, 9.221, 9.706], [5.395, 8.51, 7.247], [6.852, 3.969, 9.168], [8.023, 2.528, 10.885], [3.972, 6.972, 10.223], [9.749, 0.4, 6.734], [2.838, 5.842, 6.389], [2.544, 3.016, 9.644], [8.608, 5.797, 10.81], [7.385, 5.058, 11.605], [6.639, 9.308, 7.983], [1.596, 1.596, 6.043], [4.304, 6.13, 14.285], [2.412, 4.269, 6.104], [5.516, 8.339, 11.837], [6.135, 1.57, 9.341], [9.667, 7.594, 5.74], [8.064, 9.692, 5.224], [3.037, 5.836, 9.555], [0.899, 9.18, 8.985], [7.376, 5.182, 8.235], [8.328, 6.022, 9.22], [7.173, 3.138, 13.446], [3.559, 4.295, 9.609], [4.675, 6.498, 22.964], [4.345, 8.248, 24.775], [3.197, 9.998, 24.349], [7.154, 4.748, 24.729], [1.056, 6.434, 19.152], [9.598, 8.251, 24.772], [7.197, 10.002, 22.769], [9.096, 6.064, 19.842], [0.533, 1.248, 23.242], [5.136, 8.136, 17.278], [5.79, 4.747, 23.25], [3.57, 2.251, 13.201], [3.2, 2.998, 24.346], [1.902, 4.754, 24.725], [8.281, 0.3, 18.715], [7.203, 6.492, 22.767], [1.624, 10.484, 15.384], [7.417, 10.116, 20.631], [4.673, 2.998, 22.956], [4.671, 10.001, 22.964], [9.924, 6.502, 22.959], [1.9, 1.248, 24.715], [9.597, 4.754, 24.775], [2.08, 9.967, 20.62], [8.526, 8.435, 20.619], [8.453, 6.498, 24.352], [5.788, 1.25, 23.254], [9.595, 1.244, 24.771], [8.451, 2.999, 24.357], [10.174, 1.018, 17.243], [1.947, 3.002, 22.763], [2.248, 3.023, 20.658], [9.41, 7.132, 16.023], [7.203, 2.999, 22.771], [3.442, 9.912, 18.98], [9.923, 3.002, 22.967], [0.77, 1.211, 21.094], [10.028, 1.383, 19.424], [9.917, 9.998, 22.954], [7.156, 8.248, 24.721], [10.412, 4.706, 18.927], [1.947, 9.995, 22.762], [1.952, 6.498, 22.762], [7.317, 2.897, 20.587], [7.367, 6.584, 20.683], [4.342, 1.253, 24.775], [4.688, 8.256, 19.513], [3.199, 6.497, 24.35], [3.404, 4.577, 20.901], [4.684, 1.08, 19.338], [2.467, 6.304, 20.638], [3.363, 4.968, 14.958], [0.813, 4.661, 21.035], [9.774, 5.429, 17.137], [0.538, 4.752, 23.248], [6.489, 6.972, 18.931], [1.904, 8.25, 24.719], [3.283, 1.194, 20.816], [0.806, 8.29, 21.169], [8.451, 9.998, 24.351], [7.154, 1.252, 24.73], [10.175, 7.882, 19.588], [5.7, 3.012, 15.83], [4.344, 4.744, 24.77], [0.537, 8.252, 23.244], [5.786, 8.25, 23.25], [8.26, 3.009, 16.388], [5.984, 1.304, 21.084], [6.559, 4.743, 21.007], [8.593, 1.26, 20.967], [4.148, 10.353, 14.388], [6.018, 8.177, 21.156], [9.676, 9.155, 15.453], [1.926, 8.765, 17.123], [7.319, 4.529, 15.372], [5.511, 5.34, 17.073], [0.9, 4.84, 15.0], [1.776, 4.39, 17.001], [3.281, 8.278, 20.97], [6.337, 2.405, 18.805], [0.52, 9.944, 19.173], [0.755, 2.677, 14.39], [8.916, 3.276, 19.398], [3.62, 9.325, 16.165], [7.395, 6.902, 16.38], [3.779, 3.805, 16.931], [0.261, 9.836, 16.791], [3.185, 2.126, 15.686], [9.746, 8.262, 17.684], [0.833, 6.796, 15.313], [0.919, 2.892, 19.076], [2.058, 1.414, 14.167], [7.165, 1.267, 17.113], [5.968, 9.951, 19.285], [4.098, 6.205, 12.678], [5.299, 1.618, 14.097], [5.082, 0.675, 17.15], [1.152, 5.036, 12.877], [3.606, 2.782, 18.765], [3.768, 6.564, 19.126]]}, "structure_after_r2SCAN": {"cell_angstrom": [10.5, 10.5, 30.0], "elements": "O Si Si O O Si Si O O Si O O O O O O Si Si O O O O O Si O O O O O Si O O Si Si Si O O O O O Si O Si O O Si O Si O O O O O O Si Si Si O Si O Si O O O O O Si Si Si O O O O O Hf O O O O O Hf O Hf O Hf O O O O Hf O O O O O Hf O Hf Hf O Hf O O Hf Hf O O O O Hf O O Hf O O Hf Hf O Hf Hf O Hf Hf O O O Hf O O O O Hf O Hf O O Hf Hf O O O O O O O O Pa O Pa O O O O O O Pa O Pa Nb O O O O Nb Pa O O Pa O O O O", "tags": "1000100101101101111100110000111110100111001011001001100111001011001001112222122121212212112222211222212112121122122112121111112121122112221111111111111111111111111111111111", "positions_angstrom": [[1.748, 5.78, 10.414], [0.858, 0.258, 6.611], [0.683, 7.931, 6.264], [0.767, 7.976, 7.894], [5.6, 0.357, 11.549], [5.648, 7.048, 6.518], [1.409, 3.101, 6.676], [4.444, 7.377, 14.97], [6.904, 7.275, 5.466], [1.036, 4.635, 11.347], [7.369, 0.436, 14.936], [8.52, 2.298, 8.139], [3.611, 1.713, 10.042], [7.984, 9.564, 11.579], [2.857, 6.079, 7.983], [0.175, 8.872, 12.159], [6.689, 6.467, 17.294], [5.132, 1.672, 10.62], [9.498, 5.199, 14.553], [1.938, 9.15, 10.218], [10.346, 3.455, 6.418], [1.143, 9.414, 5.729], [5.631, 2.957, 11.504], [9.372, 8.749, 11.192], [4.306, 6.373, 5.862], [8.108, 4.556, 6.917], [7.948, 8.412, 7.55], [8.141, 2.042, 5.666], [8.911, 7.214, 11.363], [7.457, 2.49, 9.326], [9.964, 4.783, 11.028], [2.905, 8.135, 12.285], [4.219, 7.344, 11.755], [8.178, 8.204, 5.93], [6.412, 9.463, 11.143], [1.36, 10.481, 8.134], [1.685, 6.778, 5.736], [1.546, 3.176, 10.82], [6.37, 9.309, 9.544], [2.017, 0.05, 12.664], [8.206, 0.493, 6.219], [6.148, 6.028, 7.666], [7.18, 3.416, 11.842], [6.993, 0.261, 7.314], [6.197, 5.385, 14.316], [1.752, 9.178, 11.849], [1.627, 2.932, 8.263], [8.802, 3.104, 6.742], [9.911, 9.224, 9.721], [5.395, 8.51, 7.247], [6.852, 3.969, 9.168], [8.093, 2.489, 10.828], [4.115, 6.815, 10.212], [9.749, 0.4, 6.734], [2.838, 5.842, 6.389], [2.592, 2.94, 9.615], [8.692, 5.734, 10.807], [7.483, 4.991, 11.613], [6.639, 9.308, 7.983], [1.596, 1.596, 6.043], [4.663, 5.932, 14.281], [2.412, 4.269, 6.104], [5.571, 8.268, 11.823], [6.14, 1.551, 9.347], [9.667, 7.594, 5.74], [8.064, 9.692, 5.224], [3.111, 5.748, 9.533], [0.899, 9.18, 8.985], [7.376, 5.182, 8.235], [8.389, 5.958, 9.219], [7.391, 2.967, 13.38], [3.62, 4.203, 9.525], [5.337, 6.03, 22.861], [5.007, 7.78, 24.672], [3.858, 9.53, 24.246], [7.815, 4.28, 24.625], [1.69, 6.001, 19.046], [10.26, 7.783, 24.669], [7.858, 9.534, 22.666], [9.733, 5.607, 19.694], [1.194, 0.78, 23.139], [5.685, 7.74, 17.244], [6.451, 4.28, 23.147], [3.92, 1.944, 13.169], [3.861, 2.53, 24.243], [2.563, 4.286, 24.622], [8.791, -0.104, 18.655], [7.864, 6.024, 22.664], [2.229, 10.327, 15.633], [8.027, 9.656, 20.536], [5.334, 2.53, 22.852], [5.333, 9.533, 22.861], [10.585, 6.034, 22.856], [2.562, 0.78, 24.612], [10.259, 4.286, 24.672], [2.69, 9.523, 20.503], [9.153, 7.984, 20.509], [9.114, 6.031, 24.249], [6.449, 0.782, 23.15], [10.257, 0.776, 24.667], [9.112, 2.531, 24.254], [10.572, 0.661, 17.179], [2.609, 2.534, 22.659], [2.888, 2.555, 20.558], [9.92, 6.859, 15.907], [7.864, 2.531, 22.667], [4.02, 9.459, 18.779], [10.585, 2.534, 22.863], [1.416, 0.736, 20.996], [10.62, 0.958, 19.371], [10.578, 9.53, 22.851], [7.818, 7.78, 24.617], [11.083, 4.258, 18.754], [2.609, 9.528, 22.658], [2.613, 6.03, 22.659], [7.952, 2.448, 20.483], [8.022, 6.125, 20.585], [5.003, 0.785, 24.671], [5.309, 7.786, 19.454], [3.861, 6.029, 24.247], [4.035, 4.115, 20.809], [5.324, 0.641, 19.211], [3.083, 5.83, 20.548], [3.721, 4.799, 15.022], [1.466, 4.213, 20.891], [10.386, 5.083, 16.963], [1.2, 4.284, 23.144], [7.138, 6.558, 18.834], [2.566, 7.782, 24.616], [3.925, 0.712, 20.678], [1.42, 7.861, 21.042], [9.112, 9.53, 24.248], [7.815, 0.785, 24.626], [10.787, 7.414, 19.476], [6.193, 2.73, 15.822], [5.005, 4.276, 24.666], [1.198, 7.784, 23.141], [6.447, 7.782, 23.147], [8.749, 2.736, 16.246], [6.621, 0.872, 20.963], [7.215, 4.285, 20.898], [9.229, 0.812, 20.9], [4.524, 10.169, 14.424], [6.654, 7.684, 21.061], [10.252, 8.857, 15.383], [2.411, 8.309, 16.993], [7.736, 4.296, 15.265], [6.122, 4.987, 16.975], [1.311, 4.515, 15.027], [2.264, 4.035, 17.092], [3.896, 7.849, 20.855], [6.959, 1.982, 18.689], [1.111, 9.543, 19.018], [1.234, 2.375, 14.445], [9.536, 2.832, 19.258], [4.158, 9.052, 16.299], [7.916, 6.584, 16.244], [4.284, 3.558, 16.955], [0.793, 9.491, 16.78], [3.762, 1.975, 15.635], [10.253, 7.88, 17.608], [1.268, 6.481, 15.147], [1.532, 2.41, 19.002], [2.533, 1.108, 14.182], [7.861, 0.961, 17.003], [6.52, 9.483, 19.257], [4.329, 6.046, 12.695], [5.706, 1.354, 14.159], [5.72, 0.239, 17.05], [1.371, 4.773, 12.899], [4.221, 2.36, 18.663], [4.416, 6.062, 19.039]]}, "run_times": ["melt and quench of 2 cells with the learned potential PET-MAD, 64 runs (172 atoms): 2,257 to 5,533 s each on 4 vCPUs (AMD EPYC, Intel Xeon).", "r²SCAN relaxation, 128 runs (172 atoms): 308 to 2,374 s each on 16 vCPUs (AMD EPYC, Intel Xeon).", "HSE06 single point, 4 runs (172 atoms): 555 to 691 s each on 16 vCPUs (AMD EPYC)."]}